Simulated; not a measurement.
{"title": "On bare amorphous HfO₂, one Hf atom takes 1 acac", "sort": "removal by an acid", "process": "A model of a step in thermal atomic layer etching. Materials and reagents are varied systematically, so this pair needn't be a known or workable etch.", "surface": "bare amorphous HfO₂. The reacting atom is one of the top Hf atoms, chosen for its low coordination. It starts with 5 O as neighbours.", "notation": "Each energy is that of its equation's right side less the left, so it's negative where energy is released. What isn't in square brackets is a gas. acac is acetylacetonate.", "series": [{"series": "On oxides, a metal atom takes 1 acac", "what_changes": "the surface", "here": "bare amorphous HfO₂"}, {"series": "On bare amorphous HfO₂, one Hf atom takes 1 of an anionic ligand", "what_changes": "the ligand", "here": "acac"}, {"series": "On bare amorphous HfO₂, one Hf atom takes one acac after another", "what_changes": "their number", "here": 1}], "method": {"slab": "The slab was cut from a glass that the learned potential PET-MAD-S 1.6 quenched from the melt, and that r²SCAN+rVV10 relaxed to zero stress. Its lower part is held, and carries three split water molecules. That potential placed the water, and annealed the slab, and r²SCAN+rVV10 then chose among several forms. For this record DFT relaxed all but the 49 held atoms of the slab's 93 (Hf₂₈H₆O₅₉), in a periodic cell of 11.05 by 10.82 Å at 92° (1.19 nm²) that is 30 Å high.", "dft": "Plane-wave PAW DFT in our DFT code, with a cutoff of 570 eV (around which the plane waves fade out), the Γ point alone, Gaussian smearing of 0.02 eV and a dipole correction. Each gas is one molecule in a box, at the same cutoff. Structures were converged on r²SCAN+rVV10's own forces, to 0.03 eV/Å unless a doubt says otherwise, by our optimiser, in which a learned potential only chooses the next point. Each energy is then a single point with a search for lower electronic states, magnetic ones included. The values in HSE06-D3(BJ), rev-vdW-DF2, RPBE and ωB97M-V are such single points on r²SCAN+rVV10's structures, and not those methods' own minima or saddles. RPBE has no dispersion term, so can put a state that dispersion binds, as it does a large adsorbed molecule, far too high.", "search": "Each changed surface was searched with the potential PET-MAD-S 1.6, learned from r²SCAN without spin, with D3(BJ) added, in 480 relaxations from random starts, short hot dynamics, ligands placed anew, hops of anions and hops of protons. Only forms in which every ligand is whole and bonded to the reacting atom, and no other metal atom has moved by over 1.6 Å, were counted. Those counts include a deeper search, from new starts and with more moves of anions, for the surface with 1 acac on its Hf atom and 1 H on its O atoms. Molecules' shapes and spins were searched with the learned potential OrbMol-v2. DFT relaxed the lowest one or few of each, and its own lowest is given. A lower form may exist."}, "known_errors": ["This sort missed our check against whether acetylacetone etches oxide powders continuously, a little or not at all, which tests only an order. Over 9 cases, the energy of an atom's whole removal from one flat face in r²SCAN+rVV10 put 7 of 20 like pairs (35%) in the measured order, where the mark was 75% and chance gives 50%. So these energies alone don't tell which oxides an acid etches. No other acid was tested. Split afterwards, 4 of 6 pairs of one valence were right, but only 3 of the other 14. The likely reason is that these energies lack the entropy of the gas that is used up, and so favour a metal that takes more ligands.", "A search with twice the effort and another seed led DFT to a form of one of the changed surfaces over 0.1 eV lower in 11 of 46 repeated cases (by up to 1.33 eV). Those repeats were made without any deeper search. On halides, slabs with 1.5 to 2.1 times the atoms changed 12 cases' energies by 0.076 eV on average (2.1% of their mean size), and by at most 0.22. VASP, on the same structures and where it found the same total moments, changed 26 cases' energies by 0.035 eV on average (1.3% of their mean size), and by at most 0.18. A finer k-mesh changed 24 cases' energies by 0.007 eV on average (0.2% of their mean size), and by at most 0.08.", "With two or more ligands on the atom, one search alone can miss a far lower form. ", "Molecules and crystals passed our check of the changes between like cases, against measured or tabulated enthalpies, which include the vibrations that these energies lack. r²SCAN+rVV10's mean errors, with their shares of the enthalpies' mean size, were 0.17 eV (5%) for 19 sublimations of halides, 0.10 eV (9%) for 13 gaseous dimers and adducts, 0.31 eV (33%) for 9 gas reactions that each exchange two to four F for Cl (half of it from InF₃ alone) and 0.33 eV (35%) for 4 reactions that form gaseous acetylacetonates. In the first two groups its values mostly lie above the enthalpies. On r²SCAN+rVV10's structures the four shares were 4, 8, 50 and 52% in HSE06-D3(BJ); 11, 10, 39 and 46% in rev-vdW-DF2; 43, 42, 41 and 53% in RPBE; 4, 5, 35 and 24% in ωB97M-V.", "Energies are electronic ones, extrapolated to no smearing, with no zero-point, thermal or entropy terms and no spin–orbit coupling. They hold for this slab and coverage, and the slab's size wasn't varied for this case.", "These are differences between minima. No barrier was calculated, nor any decomposition of the ligands, and each gas is the one written molecule, though some would condense or form larger ones."], "doubts": ["This is one patch of 1.2 nm² of one glass, whose sites differ from each other and from other patches'."], "values": [{"quantity": "energy to take up the last ligand from its acid", "definition": "[the starting surface] + Hacac → [the surface with 1 acac on its Hf atom and 1 H on its O atoms]", "eV": {"r²SCAN+rVV10": -3.21, "HSE06-D3(BJ)": -3.22, "rev-vdW-DF2": -2.75, "RPBE": -1.45, "ωB97M-V": -3.36}, "agreement": "The 4 methods with dispersion agree on the sign, and span 0.61 eV, or 19% of r²SCAN+rVV10's value. RPBE, without dispersion, has the same sign as r²SCAN+rVV10."}], "states": {"about": "All of these are r²SCAN+rVV10's, unless a key names another method. An atom's number is its place in the cell, and a bonded neighbour is any atom within about 1.3 times the sum of the covalent radii. A slab's gap and edges are those of the whole thin slab at its k-points, surface states and underside included, so they aren't the material's own. The dipole is the whole cell's, and is positive where its positive end is on top. Numbers differ from state to state. Positions are those of the reacting atom, its ligands and their bonded neighbours, or of the atoms around a vacancy, with the vacuum along +z.", "each": [{"state": "the starting surface", "formula": "Hf₂₈H₆O₅₉", "bonded_neighbours_Å": {"Hf84": "O68 2.01, O83 2.01, O54 2.02, O81 2.06, O78 2.22"}, "bonds_that_tie_it_to_the_surface_Å": {"Hf84": [2.01, 2.01, 2.02, 2.06, 2.22]}, "bader_charges_e": {"Hf84": 2.67}, "gap_eV": {"r²SCAN+rVV10": 4.29, "HSE06-D3(BJ)": 5.35}, "band_edges_from_the_vacuum_eV": {"r²SCAN+rVV10": {"highest_filled": -7.09, "lowest_empty": -2.8}, "HSE06-D3(BJ)": {"highest_filled": -7.79, "lowest_empty": -2.43}}, "dipole_e_Å": -0.37, "positions_Å": "O54 0.50 6.81 13.90; O68 3.05 8.14 14.26; O78 0.85 4.96 15.83; O81 3.36 5.31 15.56; O83 0.99 8.44 15.93; Hf84 1.97 6.80 15.29"}, {"state": "the surface with 1 acac on its Hf atom and 1 H on its O atoms", "formula": "Hf₂₈C₅H₁₄O₆₁", "other_starts_relaxed_by_dft_lie_higher_by_eV": [0.05, 0.47], "bonded_neighbours_Å": {"Hf84": "O81 2.05, O100 2.06, O68 2.07, O78 2.09, O83 2.15, O54 2.18", "H108": "O82 0.96"}, "bonds_that_tie_it_to_the_surface_Å": {"Hf84": [2.05, 2.07, 2.09, 2.15, 2.18]}, "ligands'_bonds_to_metal_atoms_Å": ["acac: O94–Hf79 2.09, O100–Hf84 2.06"], "rise_from_its_starting_place_Å": 0.12, "bader_charges_e": {"Hf84": 2.74, "O94": -1.29, "O100": -1.28, "sum over the ligands": -0.68}, "gap_eV": {"r²SCAN+rVV10": 3.3, "HSE06-D3(BJ)": 4.26}, "band_edges_from_the_vacuum_eV": {"r²SCAN+rVV10": {"highest_filled": -5.86, "lowest_empty": -2.55}, "HSE06-D3(BJ)": {"highest_filled": -6.46, "lowest_empty": -2.2}}, "dipole_e_Å": 0.42, "positions_Å": "O54 0.47 6.86 13.91; O68 3.06 8.13 14.25; O78 0.89 5.04 15.73; Hf79 1.90 3.26 15.15; O81 3.47 5.30 15.25; O82 3.11 10.71 16.72; O83 1.04 8.61 15.84; Hf84 2.04 6.76 15.41; O94 2.09 3.32 17.23; C95 2.41 3.61 18.42; C96 2.37 2.44 19.37; C97 2.87 4.83 18.94; C98 3.01 6.14 18.47; C99 3.83 7.10 19.28; O100 2.50 6.65 17.41; H101 1.55 1.78 19.09; H102 2.27 2.74 20.41; H103 3.31 1.90 19.25; H104 3.25 4.72 19.95; H105 4.12 6.70 20.24; H106 3.28 8.04 19.40; H107 4.73 7.33 18.70; H108 2.50 10.72 17.45"}, {"state": "Hacac", "formula": "C₅H₈O₂", "bonded_neighbours_Å": {"H1": "O8 1.03"}, "bader_charges_e": {"H1": 0.65, "O8": -1.2}}]}, "run_times": ["r²SCAN+rVV10 relaxation in our DFT code, with the learned potential PET-MAD choosing the steps, 4 runs (93 to 108 atoms): 36 to 82 s each on 16 vCPUs (AMD EPYC).", "r²SCAN+rVV10 single point in our DFT code, with a search for lower electronic states, 4 runs (93 to 108 atoms): 109 to 163 s each on 16 vCPUs (AMD EPYC).", "search for low forms with the learned potential PET-MAD and D3(BJ), 4 runs (96 to 108 atoms): 1,738 to 2,325 s each on 16 vCPUs (AMD EPYC, Intel Xeon).", "search for low forms with the learned potential PET-MAD and D3(BJ) (93 atoms): 1,671 s on 32 vCPUs (AMD EPYC).", "rev-vdW-DF2 single point in our DFT code, with a search for lower electronic states, 2 runs (93 to 108 atoms): 45 to 67 s each on 16 vCPUs (AMD EPYC).", "RPBE single point in our DFT code, with a search for lower electronic states, 2 runs (93 to 108 atoms): 38 to 44 s each on 16 vCPUs (AMD EPYC).", "HSE06-D3(BJ) single point in our DFT code, with a search for lower electronic states, 2 runs (93 to 108 atoms): 17 to 21 s each on one H200.", "ωB97M-V single point in our DFT code, with a search for lower electronic states (93 atoms): 49 s on one H200.", "ωB97M-V single point in our DFT code, with a search for lower electronic states (108 atoms): 56 s on one H100.", "search for a molecule's low forms with the learned potential OrbMol-v2 (15 atoms): 105 s on 8 vCPUs (AMD EPYC).", "r²SCAN+rVV10 relaxation of a molecule in our DFT code, with the learned potential OrbMol-v2 choosing the steps (15 atoms): 28 s on 16 vCPUs (AMD EPYC).", "r²SCAN+rVV10 single point of a molecule in our DFT code, with a search for lower electronic states (15 atoms): 48 s on 8 vCPUs (AMD EPYC).", "rev-vdW-DF2 single point of a molecule in our DFT code, with a search for lower electronic states (15 atoms): 30 s on 8 vCPUs (AMD EPYC).", "RPBE single point of a molecule in our DFT code, with a search for lower electronic states (15 atoms): 18 s on 8 vCPUs (AMD EPYC).", "HSE06-D3(BJ) single point of a molecule in our DFT code, with a search for lower electronic states (15 atoms): 13 s on one H200.", "ωB97M-V single point of a molecule in our DFT code, with a search for lower electronic states (15 atoms): 21 s on one H200."]}